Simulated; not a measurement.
{"formula": "Na2VAs2", "space_group": "Ibam", "property": "Bader charges", "method": {"name": "r²SCAN, with Bader's analysis of the density", "program": "our DFT code", "known_error": "In our tests on over 100 crystals, our DFT code's and VASP's mean charges of an element differed by 0.01 e in the median, and by about 0.3 e at most, in perchlorates, where our DFT code's match a calculation with all the electrons."}, "notes": ["A Bader charge is not an oxidation state: in a salt it's usually smaller, and in an alloy it also counts how the atoms share the space.", "Our own script averages the atoms' charges, and gives any maximum of the density on a bond between two like atoms of a non-metal or metalloid to those atoms.", "The remaining notes are on the crystal's structure and ground state.", "r²SCAN can choose the wrong magnetic order, or give one to a crystal that really has none."], "caution": "The crystal's structure or ground state is in some doubt; see the notes after the results.", "values": {"mean_charges_e": {"Na": 0.84, "V": 1.09, "As": -1.38}, "mean_basin_volumes_Å3": {"Na": 10.5, "V": 12.5, "As": 43.4}}, "structure": {"cell": {"a": 6.486, "b": 12.392, "c": 5.985}, "sites": [["Na", "8j", 0.1678, 0.3485, 0], ["V", "4a", 0, 0, 0.25], ["As", "8j", 0.2065, 0.1056, 0]], "relaxed_in": "r²SCAN", "starting_structure": "a calculated one from the Alexandria database"}, "ground_state": {"method": "r²SCAN", "program": "our DFT code", "energy_above_hull_meV_per_atom": 0, "magnetic_order": "antiferromagnetic"}, "notes_on_the_results": {"notes": ["The remaining notes are on the crystal's structure and ground state.", "Calculated moments can open a gap as narrow as this crystal's in one that is really a metal, as r²SCAN's do in TaSe₂, though a real gap may also be wider."]}, "run_times": {"this_property": ["Our DFT code, r²SCAN single point with Bader charges (20 atoms, 240 k-points, spin-polarised): 60 s on 16 vCPUs (Intel Xeon)."]}}